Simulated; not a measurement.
{"formula": "ZrFe2", "space_group": "Fd-3m", "property": "the elastic constants, and the bulk, shear and Young's moduli", "method": {"name": "small strains, starting from the crystal as relaxed in LDA", "program": "our DFT code", "run_in": "LDA", "as_run": ["Our DFT code strained the relaxed crystal, in LDA."], "in_general": "The cell is strained slightly along each independent direction, its atoms are relaxed, and the elastic constants are read from the stresses, in the ground state's own method and magnetic order. The moduli are Hill's means for a dense polycrystal at 0 K. They say how a perfect crystal gives at first, and nothing of when it yields or breaks. Our DFT code, VASP or ABINIT gives the forces and stresses, and our own scripts fit the constants to them. Outside our DFT code they also relax the atoms, and they correct VASP's stress for its cutoff."}, "notes": ["Our DFT code strained the relaxed crystal, in LDA."], "values": {"bulk_modulus_in_GPa": 206, "shear_modulus_in_GPa": 71, "Young's_modulus_in_GPa": 192}, "structure": {"origin_choice": 2, "cell": {"a": 6.792}, "sites": [["Zr", "8a", 0.125, 0.125, 0.125], ["Fe", "16d", 0.5, 0.5, 0.5]], "relaxed_in": "LDA", "starting_structure": "a measured one from the Crystallography Open Database"}, "notes_on_the_results": {"notes": ["Elastic constants in GPa (atoms relaxed under strains of about 2%, averaged over magnetic domains): C₁₁ = 276, C₁₂ = 172, C₄₄ = 87.9.", "A polycrystal, by Hill's mean: bulk modulus 206 GPa, shear modulus 71.2 GPa, Young's modulus 192 GPa, Poisson's ratio 0.35."]}, "run_times": {"this_calculation": ["Our DFT code, LDA relaxation in a fixed cell for the elastic constants, 5 runs (12 atoms, 14×14×14 k-mesh, spin-polarised): from 2.9 min (4 steps) to 11 min (5 steps) on 16 vCPUs (AMD EPYC), summing to 39 min."]}}